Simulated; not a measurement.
{"formula": "SrSnO3", "space_group": "Imma", "property": "a calculation that gave no result", "of": {"calculation": "a search for hops in a learned potential", "settings": {"ion": "Sr", "by": "interstitial"}}, "method": {"name": "a search for hops in a learned potential, for the crystal as relaxed in r²SCAN", "program": "UPET 0.3.1, and the DFT code"}, "notes": ["The remaining notes are on the crystal's structure and ground state.", "The gap in r²SCAN is typically 20 to 30% too narrow, by our tests."], "structure": {"cell": {"a": 5.717, "b": 8.05, "c": 5.763}, "sites": [["Sr", "4e", 0, 0.25, 0.4927], ["Sn", "4a", 0, 0, 0], ["O", "4e", 0, 0.25, 0.9267], ["O", "8g", 0.25, 0.0402, 0.25]], "relaxed_in": "r²SCAN", "starting_structure": "a calculated one from the Materials Project"}, "ground_state": {"method": "r²SCAN", "program": "dft", "energy_above_hull_meV_per_atom": 0, "magnetic_order": "none"}, "notes_on_the_results": {"notes": ["No barrier is given for interstitial Sr, since the search in the learned potential failed to reach the saddle of a hop that may decide the barrier, and a second search, in PET-OMat, gave no sound path either. So DFT had no sound path to calculate. The search ran in the learned potential PET-MAD, in a supercell of 80 atoms that repeats every 11.4 Å, with the crystal's lattice held. The interstitial and its saddles were then relaxed again in a cell of 320 atoms (16.2 Å), whose energies are given. The potential has no notion of charge. In PET-MAD the perfect supercell is slightly unstable: relaxed from small random shifts, its atoms end up to 0.26 Å from their sites, and its energy falls by 3.8 meV per atom, or 0.30 eV in all. The hops are those of the distorted supercell, with one of each kind standing for the rest. The interstitial can rest in several forms. Form A is at (0.16, 0.25, 0.66), with 8 O at 2.32 to 2.67 Å and 4 Sn at 3.03 Å. Form B, which is 0.56 eV higher, is a pair of Sr atoms 2.55 Å apart that share one Sr site. Energies are counted from the interstitial's lowest form. The interstitial's lowest hop is one from form B to form B, in which 3 atoms move together, by 1.48, 1.28 and 1.28 Å, with its saddle at 1.28 eV. Of 5 candidate hops, 1 was followed to a saddle. As the potential relaxes them, without DFT, the hops that it followed to a saddle cross the crystal along b at 1.28 eV, which is at best an upper limit. That figure doesn't count as a value. Halfway along, and roughly relaxed by the potential in the smaller cell, one hop whose saddle wasn't reached lies at 1.09 eV. The search broke down there, so that is no result. Every barrier, place, length and energy here, but the perfect crystal's, comes from structures that the learned potential relaxed and DFT didn't. Fixed settings of the search for hops, unless a run says otherwise: BFGS relaxes the defect's forms to 0.015 eV/Å or for 150 steps, whichever comes first. A band starts with 5 to 9 images between its ends, and has springs of 1 eV/Å² and the improved tangent. FIRE moves it to 0.3 eV/Å or for 25 steps, and then, with its top image climbing and looser limits for the others, to 0.04 eV/Å or for 80 steps. A band that passes a resting place is split there. A top image that hasn't settled is then moved on its own, by BFGS. A hop is given up if its ends relax to other places, if over 0.12 eV/Å is left on its top image, or if an atom jumps over 2.2 Å between images. In a larger cell BFGS relaxes each form and saddle to 0.01 eV/Å or for 110 steps, with a saddle kept from moving along its band. Any band still running 120 minutes into the search is stopped, and so is any relaxation at 180 minutes. Within one search, any second potential only recalculates the energies, with no atom moved, and its figures aren't given here."]}, "run_times": {"this_calculation": ["The learned potential PET-MAD, relaxations and nudged elastic bands for an interstitial's hops (81 atoms, at least 1 path, minima and saddles relaxed again with 321 atoms): 4.8 min on 16 vCPUs (AMD EPYC).", "The learned potential PET-OMat, relaxations and nudged elastic bands for an interstitial's hops (81 atoms, at least 3 paths, minima and saddles relaxed again with 321 atoms): 5.3 min on 16 vCPUs (AMD EPYC).", "Together these used 2.7 vCPU-hours."]}}